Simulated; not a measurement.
{"formula": "Mg2Au8Sn", "space_group": "Immm", "property": "plasma frequency and Fermi velocity", "method": {"name": "r²SCAN", "program": "The DFT code and BoltzTraP2 26.3.1", "known_error": "In our tests on 28 metals, its plasma frequencies missed the measured ones by 13% in the median and were mostly too high, most of all in the magnets Fe and FeSn, at 1.7 and 2.6 times the measured."}, "notes": ["BoltzTraP2 interpolated the bands from 1178 irreducible k-points. The sums over the Fermi surface are at 300 K, without spin–orbit coupling. The plasma frequency is Drude's, unscreened. All electrons are taken to have one mean free path λ, which isn't calculated. Correlations that make electrons heavier are left out."], "structure": {"cell": {"a": 4.556, "b": 6.785, "c": 13.087}, "sites": [["Mg", "4i", 0, 0, 0.1931], ["Au", "4g", 0, 0.2082, 0], ["Au", "4j", 0.5, 0, 0.3285], ["Au", "8l", 0, 0.2884, 0.3565], ["Sn", "2c", 0.5, 0.5, 0]], "relaxed_in": "r²SCAN", "starting_structure": "a calculated one from the Alexandria database"}, "values": {"plasma_frequency_eV": 5.73, "rms_fermi_velocity_1e5_m_per_s": 8.97, "resistivity_times_mean_free_path_1e-16_ohm_m2": 14.2, "lowest_plasma_frequency_eV": 4.75, "highest_plasma_frequency_eV": 6.21, "resistivity_times_mean_free_path_along_best_axis_1e-16_ohm_m2": 12.4, "resistivity_times_mean_free_path_along_worst_axis_1e-16_ohm_m2": 19.2}, "ground_state": {"method": "r²SCAN", "program": "dft", "energy_above_hull_meV_per_atom": 73, "magnetic_order": "none"}, "notes_on_the_results": {"notes": ["The plasma frequency is 6.21 eV along b, 6.12 along a and 4.75 along c, with a root mean square of 5.73. On their own k-mesh, these sums have 0.29 states per eV and atom at the Fermi level.", "The resistivity times λ is 12.4 × 10⁻¹⁶ Ω m² along b, 12.8 along a and 19.2 along c, with a harmonic mean of 14.2.", "The remaining notes are on the crystal's structure and ground state.", "The crystal's relaxation began in space group C2/m with 11 atoms in the primitive cell, and ended within 0.03 Å of the higher symmetry of space group Immm."]}, "run_times": {"this_property": ["r²SCAN single point with band energies, 8 runs (11 atoms, 243 k-points): from 15 s (bands at 66 k-points) to 27 s (bands at 320 k-points) on 16 vCPUs, summing to 2.8 min.", "BoltzTraP2, band interpolation and Boltzmann transport, 4 runs (11 atoms, 6 bands): from 10 s (66 irreducible k-points) to 17 s (1,178 irreducible k-points) on 4 vCPUs (AMD EPYC), summing to 51 s.", "Together these used 48 vCPU-minutes."]}}